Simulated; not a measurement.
{"formula": "Ti2Zn3In3", "space_group": "Pmmm", "property": "orbital make-up of the electronic states", "method": {"name": "r²SCAN, with Löwdin's projections of the states", "program": "our DFT code", "known_error": "In our tests on 61 crystals, our DFT code and VASP agreed within 0.05 eV on a centre and 1 point on a share nine times in ten, but another choice of orbitals often changes a share by 10 to 60% of itself, and typically moves a centre by 0.1 eV, or by 0.3 for an early metal's d and 0.7 for a metal's p."}, "notes": ["Our DFT code projects the states on free atoms' orbitals, made orthogonal by Löwdin's method, and our own script averages over energy, so counts and shares are approximate.", "A shell's centre is the mean energy of the middle 80% of its filled states, over all its element's atoms, and its marks are the means around their 10% and 90% points. Its count includes its share of the bonds, so a formally empty shell has one too.", "In our tests against measurement (in arXiv:1505.05245 and arXiv:2007.11150), r²SCAN put the d states of Zn and Cd 1.6 to 3.2 eV too high.", "Energies are from the Fermi level, and states are counted down to −17 eV. A shell may have gaps between its marks, so its centre is a mean and needn't be a level. Weight in a distant band can pull a mark far out, and the centre too.", "Densities of states are of both spins, and are converged to about 5%, except beside narrow peaks and in dips. Those at the Fermi level are averaged over about 0.1 eV, so beside a steep edge they take in its tail.", "The rest of the states lies in shells that aren't named, such as most elements' outer s, or in no orbital, as between the atoms. Most metals' empty p shells aren't projected on, so their neighbours' counts and shares take in part of that weight.", "These states are calculated without spin–orbit coupling, which would split In 5p."], "structure": {"cell": {"a": 4.144, "b": 4.147, "c": 8.158}, "sites": [["Ti", "2q", 0, 0, 0.2451], ["Zn", "1e", 0, 0.5, 0], ["Zn", "2t", 0.5, 0.5, 0.2368], ["In", "1b", 0.5, 0, 0], ["In", "1d", 0.5, 0, 0.5], ["In", "1g", 0, 0.5, 0.5]], "relaxed_in": "r²SCAN", "starting_structure": "a guess, made by putting other elements into a known structure and scaling its cell"}, "values": {"filled_shells": {"Ti 3d": {"electrons_per_atom": 3.2, "centre_eV": -1.44, "lower_mark_eV": -4.4, "upper_mark_eV": -0.3}, "Zn 3d": {"electrons_per_atom": 10.0, "centre_eV": -7.56, "lower_mark_eV": -7.9, "upper_mark_eV": -7.3}, "In 5s": {"electrons_per_atom": 1.2, "centre_eV": -6.34, "lower_mark_eV": -9.5, "upper_mark_eV": -2.6}, "In 5p": {"electrons_per_atom": 2.7, "centre_eV": -3.64, "lower_mark_eV": -7.9, "upper_mark_eV": -1.1}}, "states_at_the_fermi_level_per_eV_per_atom": 0.34, "mean_states_per_eV_per_atom_in_ranges_from_the_fermi_level": {"−1.5 to 0 eV": 0.55, "−0.3 to 0 eV": 0.37, "0 to 0.3 eV": 0.35, "0 to 1.5 eV": 0.72}, "shares_at_the_fermi_level_percent": {"Ti 3d": 73, "In 5p": 13, "In 5s": 1, "Zn 3d": 1, "the rest": 12}, "states_at_the_fermi_level_per_eV_per_atom_of_its_element": {"Ti 3d": 0.99, "Zn 3d": 0.008, "In 5s": 0.009, "In 5p": 0.12}}, "ground_state": {"method": "r²SCAN", "program": "our DFT code", "energy_above_hull_meV_per_atom": 25, "magnetic_order": "none"}, "notes_on_the_results": {"notes": ["Within 1.5 eV of the Fermi level the density of states, per eV and atom and averaged over about 0.1 eV, is highest (1.55) at +1.35 eV. Within 1.5 eV of the Fermi level it is lowest (0.25) at +0.55 eV."]}, "run_times": {"this_property": ["Our DFT code, r²SCAN single point with density of states (8 atoms, 405 k-points, 2,048-point k-mesh for the density of states): 19 s on 16 vCPUs (AMD EPYC)."]}}